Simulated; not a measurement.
{"molecule": "AsCl3", "what": "The cross section and rate for the ionisation of arsenic trichloride by electrons, with its polarisability, in the gas", "formula": "AsCl3", "about": "Each species is calculated as one molecule in vacuum, in its lowest form found. Molecules are chosen to fill series, and some have never been made.", "series": ["The ions of MCl3, in the gas", "The ions of AsCl2X, in the gas", "The ions of AsX3, in the gas", "The ions of AsH₃₋ₙClₙ, in the gas", "The ions of As(iPr)₃₋ₙClₙ, in the gas", "The ions of AsF₃₋ₙClₙ, in the gas", "The ions of AsClₙ, in the gas", "The ions of AsCl₃₋ₙBrₙ, in the gas", "The ions of AsCl₃₋ₙ(NCO)ₙ, in the gas", "The ions of AsCl₃₋ₙ(NHMe)ₙ, in the gas", "The ions of AsCl₃₋ₙ(OEt)ₙ, in the gas", "The ions of AsCl₃₋ₙ(SH)ₙ, in the gas", "The ions of AsCl₃₋ₙ(SMe)ₙ, in the gas"], "method": {"structure": "The lowest form found of the neutral, a singlet, from starts that the learned potential OrbMol-v2 proposed. It was relaxed in ωB97X-D3(BJ), in PySCF.", "cross_section": "The binary-encounter-Bethe (BEB) model of Kim and Rudd (Phys. Rev. A 50, 3954), a formula with no fitted constant, on the binding and kinetic energies of Hartree–Fock orbitals from PySCF 2.15.1. Those are in def2-TZVP. The level with the largest share (94%) of the orbital that ωB97X-D3(BJ)'s ion lacks is moved to ωB97M-V's vertical ionisation energy, as is any that lies above that, and the others keep Hartree–Fock's energies, which are often too deep. The rates depend strongly on those levels, so they're rougher than the peak. It's the total over all the ions that a collision gives, but leaves out excitation followed by autoionisation. Orbitals of like energies are listed together. Atoms beyond Ne have that basis uncontracted, and SBKJC core potentials, after Huo and Kim (Chem. Phys. Lett. 319, 576). Ionisation from those cores is left out.", "on_G₀W₀'s_levels": "The same sum, on ωB97X-D3(BJ)'s orbitals in that basis, with their binding energies from PySCF's G₀W₀ (density-fitted, by analytic continuation), and with no level moved. Each estimates a band of the photoelectron spectrum, without spin–orbit coupling, though beyond about 20 eV a real band often breaks up into satellites. Levels that DFT puts deeper than 40 eV only keep DFT's energies, and are marked so. A level's make-up is Löwdin's, in the free atoms' orbitals.", "dipole_and_polarisability": "ωB97M-V without its VV10 term, in PySCF, with all electrons in x2c-TZVPPall and diffuse functions. The polarisability is the electronic part alone, from the dipole in small static fields."}, "checks_against_measurements": ["On 13 measured peak cross sections of main-group molecules (etchants, CO2 and halides of Si, Ga, Ge and Sn), BEB on Hartree–Fock's levels is off by a mean of 1.54 Å² (20.6%), and it misses the limits that were set beforehand (20% in values, 50% in their differences, and 85% of those with the right sign). Its mean signed error is -9.8%, and its largest is 3.71 Å². Its differences between related molecules are 38% off, and 10 of the 11 that are clearly not zero have the right sign. On those 13, BEB on G₀W₀'s levels is off by 22.7%, and misses the limits too. On 7 more (alcohols, oxides of nitrogen and C2H2), which are too few to judge, the two are off by 12.5% and 20.6%, or 16.1% and 19.5% with a rough value for SiMe4.", "The rates, and the cross sections away from the peak, aren't checked.", "On 240 measured photoelectron bands up to 20 eV, of 50 small closed-shell molecules with no metal (matched in order), G₀W₀ is off by a mean of 0.24 eV (1.6%) and at most 1.0 eV, which passes the limit of 3% that was set beforehand. On 58 measured first bands of closed shells, many with heavy atoms, G₀W₀ is off by a mean of 0.15 eV (1.3%) and at most 0.5 eV, which passes the limit of 3% that was set beforehand. Radicals' aren't checked.", "On 16 measured polarisabilities (of hydrides, halides, three metallocenes and OsO4), ωB97M-V is off by a mean of 0.31 Å³ (3.6%), which passes the limit of 6% that was set beforehand, as do its trends. It had no case like this one, so this counts as unchecked."], "vertical_ionisation_energy_eV": {"ωB97M-V": 10.78, "PBE0-D3(BJ)": 10.64, "r²SCAN-D4": 10.54, "B2GP-PLYP-D3(BJ)": 10.74, "CCSD(T)": 10.79}, "Hartree–Fock_orbitals_[binding_eV,kinetic_eV,electrons]": [[11.2, 22.0, 2, "moved to the ionisation energy"], [12.7, 24.8, 6], [13.7, 22.4, 4], [15.0, 18.4, 2], [15.7, 20.6, 4], [21.9, 15.7, 2], [29.9, 14.8, 4], [31.7, 11.6, 2]], "BEB_cross_section_Å²": {"12 eV": 0.166, "15 eV": 1.36, "20 eV": 4.47, "30 eV": 8.56, "50 eV": 11.8, "70 eV": 12.3, "100 eV": 11.8, "200 eV": 9.05, "500 eV": 5.16, "1000 eV": 3.08}, "its_peak": {"eV": 69, "Å²": 12.3}, "BEB_rate_coefficient_for_Maxwellian_electrons_m³_per_s": {"kT = 2 eV": {"value": 1.9e-16, "with_the_methods'_highest_and_lowest_ionisation_energies": [1.9e-16, 2.1e-16]}, "kT = 3 eV": {"value": 2e-15, "with_the_methods'_highest_and_lowest_ionisation_energies": [2e-15, 2.1e-15]}, "kT = 5 eV": {"value": 1.5e-14, "with_the_methods'_highest_and_lowest_ionisation_energies": [1.5e-14, 1.5e-14]}, "kT = 10 eV": {"value": 8.4e-14, "with_the_methods'_highest_and_lowest_ionisation_energies": [8.4e-14, 8.5e-14]}}, "on_G₀W₀'s_levels": {"G₀W₀_levels_[binding_eV,kinetic_eV,electrons,make-up]": [[10.9, 22.9, 2, "63% Cl 3p, 21% As 4p"], [11.9, 25.0, 6, "99% Cl 3p"], [12.8, 22.5, 4, "99% Cl 3p"], [14.0, 18.0, 2, "67% Cl 3p, 26% As 4p"], [14.8, 20.6, 4, "71% Cl 3p, 22% As 4p"], [19.8, 16.1, 2, "43% As 4s, 28% Cl 3s"], [25.5, 14.9, 4, "89% Cl 3s"], [27.0, 11.4, 2, "66% Cl 3s, 25% As 4s"]], "BEB_cross_section_Å²": {"12 eV": 0.175, "15 eV": 1.96, "20 eV": 5.47, "30 eV": 10.0, "50 eV": 13.4, "70 eV": 13.8, "100 eV": 13.1, "200 eV": 9.95, "500 eV": 5.62, "1000 eV": 3.35}, "its_peak": {"eV": 66, "Å²": 13.8}, "BEB_rate_coefficient_for_Maxwellian_electrons_m³_per_s": {"kT = 2 eV": 2.6e-16, "kT = 3 eV": 2.6e-15, "kT = 5 eV": 1.8e-14, "kT = 10 eV": 9.9e-14}, "agreement": "Its first level, at 10.89 eV, is 1% above ωB97M-V's vertical ionisation energy without its spin–orbit shift. Its peak is 12% above that on Hartree–Fock's levels, and its rate at kT = 3 eV is 30% above theirs."}, "in_ωB97M-V": {"dipole_moment_D": 1.62, "mean_polarisability_Å³": 11.1}, "atoms_in_ωB97X-D3(BJ)_Å": "As 0.000 0.000 0.000; Cl -1.425 -0.711 -1.454; Cl 1.736 0.113 -1.275; Cl -0.543 2.087 -0.008", "run_times": ["ωB97X-D3(BJ) relaxations of a neutral species, with its vibrations, and its single points in four functionals and with spin–orbit coupling, and its ions at that structure, its Hartree–Fock orbitals and its dipole in small fields, in PySCF (4 atoms): 280 s on 4 vCPUs (AMD EPYC).", "ωB97X-D3(BJ) single points of a neutral and its cation, with the neutral's Hartree–Fock orbitals and G0W0 levels, in PySCF (4 atoms): 48 s on 4 vCPUs (AMD EPYC)."]}